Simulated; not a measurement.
{"formula": "Eu(NH3)2Cl2", "space_group": "C2/m", "property": "refractive index and optical absorption", "method": {"name": "r²SCAN+rVV10 by independent particles, moved to HSE06's gap, without excitons, local fields, phonons or spin–orbit coupling", "program": "dft", "known_error": "We have no test on magnets, and in our tests on 54 other crystals with direct gaps over 1.2 eV, it missed the refractive index measured below the gap by 3% on average."}, "notes": ["The onsets share the error of HSE06's gap. In our tests on three rock-salt chalcogenides of divalent europium, HSE06's gap was 1 to 1.5 eV narrower than the measured one, and we have no test on its other compounds.", "The remaining notes are on the crystal's structure and ground state.", "r²SCAN can make the volume of a compound of divalent Eu 5% too small.", "r²SCAN puts europium's filled 4f states too high, so the real gap may be much wider than r²SCAN's.", "r²SCAN+rVV10 can choose the wrong magnetic order, or give one to a crystal that really has none."], "caution": "The crystal's structure or ground state is in some doubt; see the notes after the results.", "values": {"refractive_index_at_long_wavelengths": 1.57, "electronic_permittivity": 2.47, "refractive_index_at_589_nm": 1.6, "refractive_index_at_589_nm_by_polarisation": {"at 46° from a": 1.55, "at 41° from c": 1.61, "along b": 1.65}, "birefringence_at_long_wavelengths": 0.08, "birefringence_at_589_nm": 0.101, "abbe_number": 23, "onset_of_direct_absorption_at_1_per_μm_eV": 3.4, "onset_above_band_gap_eV": 0.57, "onset_of_direct_absorption_at_10_per_μm_eV": 4.28, "direct_absorption_at_589_nm_per_μm": 0, "efficiency_of_an_ideal_solar_cell_0.5_μm_thick_by_direct_absorption_percent": 2.4}, "structure": {"cell": {"a": 12.987, "b": 4.271, "c": 5.964, "beta": 94.34}, "sites": [["Eu", "2a", 0, 0, 0], ["N", "4i", 0.1394, 0, 0.3446], ["H", "4i", 0.2119, 0, 0.2899], ["H", "8j", 0.135, 0.1886, 0.448], ["Cl", "4i", 0.3924, 0, 0.2002]], "relaxed_in": "r²SCAN+rVV10", "starting_structure": "a guess, made by putting other elements into another crystal's structure, and relaxing or resizing it with learned potentials"}, "ground_state": {"method": "r²SCAN+rVV10", "program": "dft", "energy_above_hull_meV_per_atom": 0, "magnetic_order": "ferromagnetic", "kind_of_order_is_decided_in_this_method": false}, "notes_on_the_results": {"notes": ["Every transition is moved up by 2.18 eV, which makes the least direct gap 2.83 eV, as in HSE06. That is also its band gap.", "The transition across r²SCAN+rVV10's least direct gap, at Γ, is weak: its Kane energy 2|p|²/m is 0.03 eV, as a mean over polarisations. That is summed over the 3 transitions within about 0.03 eV of the lowest. No transition at that point up to 3.0 eV higher has a mean Kane energy of 1 eV.", "Direct absorption that is under 1 per μm, but can still matter in a thick piece, begins at the least direct gap of 2.83 eV.", "Some polarisation reaches 1 per μm at 3.38 eV, and at 3.62 eV all of them do, a spread of 0.24 eV. The first polarisation lies along b and the last at 40° from a, 90° apart.", "Up to 10 eV, the mean ε₂, smoothed by 0.1 eV, has peaks of 0.62 at 3.7 eV, 0.90 at 4.4 eV and 0.24 at 6.5 eV.", "Sunlight (AM1.5G) offers 2.9 mA/cm² above the band gap of 2.83 eV, of which a film 500 nm thick on a mirror, with no reflection at its front, absorbs 1.1. With only the radiative loss of a perfect absorber with that gap, a film's efficiency would be 2.4%. That is as uncertain as the absorption near the edge.", "The shift exceeds the gap that it corrects, so the strength of the absorption near the edge is uncertain. Where that absorption is strong, the index is uncertain too, even at long wavelengths. In a magnet one shift for all transitions is crude, and those within an ion's own shell, which colour many such crystals, are missing. Local fields would lower the index and the absorption most for light polarised perpendicular to its chains. r²SCAN+rVV10 misplaces the f levels of Eu, so the transitions from or to them are unreliable.", "The remaining notes are on the crystal's structure and ground state.", "The crystal's relaxation began in space group P-1 with 11 atoms in the primitive cell, and ended within 0.03 Å of the higher symmetry of space group C2/m.", "The magnetic order is undecided, since the lowest states are too close to rank with confidence.", "The gap depends on the order: in r²SCAN+rVV10 and on the same k-points, another state, with opposed spins and no net moment, has a gap that is 0.07 eV wider."]}, "run_times": {"this_property": ["HSE06 single point with band energies (11 atoms, 48 k-points, bands at 4 k-points, spin-polarised): 20 s on 16 vCPUs (Intel Xeon).", "r²SCAN+rVV10 single point with independent-particle optics (11 atoms, 288 k-points, 75 bands, k·p interpolation between the k-points, spin-polarised): 37 s on 16 vCPUs (Intel Xeon).", "r²SCAN+rVV10 single point with independent-particle optics (11 atoms, 288 k-points, 1 k-point for the optics, 27 empty bands, spin-polarised): 44 s on 16 vCPUs (Intel Xeon).", "Together these used 27 vCPU-minutes."]}}